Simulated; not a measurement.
{"formula": "ScCrN2", "space_group": "R-3m", "property": "altermagnetism and spin splitting", "method": {"name": "r²SCAN", "program": "dft", "known_error": "Its classing of a given order agreed with a second analysis for all 137 antiferromagnets in our tests, so it is as sure as the calculated order and structure."}, "notes": ["These values belong to the calculated collinear order, which may well not be the real one, and another order would have others.", "The remaining notes are on the crystal's structure and ground state.", "r²SCAN can choose the wrong magnetic order, or give one to a crystal that really has none."], "caution": "The crystal's structure or ground state is in some doubt; see the notes after the results.", "values": {"is_altermagnet": false, "largest_spin_moment_within_a_sphere_μB": 2.31}, "structure": {"cell": {"a": 3.064, "c": 14.709}, "sites": [["Sc", "3a", 0, 0, 0], ["Cr", "3b", 0, 0, 0.5], ["N", "6c", 0, 0, 0.2449]], "relaxed_in": "r²SCAN", "starting_structure": "a calculated one from the Alexandria database"}, "ground_state": {"method": "r²SCAN", "program": "dft", "energy_above_hull_meV_per_atom": 0, "magnetic_order": "antiferromagnetic"}, "notes_on_the_results": {"notes": ["In the calculated order, spins are opposed in 2/3 of the Cr–Cr pairs at 3.06 Å. The real crystal's pattern can be another.", "It isn't an altermagnet, since a translation takes one spin's atoms to the other's, which makes the two spins' bands the same at every k-point. None of the orders that were searched is one.", "The remaining notes are on the crystal's structure and ground state.", "A non-collinear magnetic order, of which none was calculated, is likely to be lower.", "In its magnetic order, a distortion shifts atoms by up to 0.04 Å, which is averaged out in the structure that is given.", "Without a U, the gap in r²SCAN of a compound with moments on an open d shell can be several times too narrow."]}}